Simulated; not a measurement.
{"formula": "Mg3CuAu6", "space_group": "P2_1/m", "property": "orbital make-up of the electronic states", "method": {"name": "r²SCAN, with Löwdin's projections of the states", "program": "our DFT code", "known_error": "In our tests on 61 crystals, our DFT code and VASP agreed within 0.05 eV on a centre and 1 point on a share nine times in ten, but another choice of orbitals often changes a share by 10 to 60% of itself, and typically moves a centre by 0.1 eV, or by 0.3 for an early metal's d and 0.7 for a metal's p."}, "notes": ["Our DFT code projects the states on free atoms' orbitals, made orthogonal by Löwdin's method, and our own script averages over energy, so counts and shares are approximate.", "A shell's centre is the mean energy of the middle 80% of its filled states, over all its element's atoms, and its marks are the means around their 10% and 90% points. Its count includes its share of the bonds, so a formally empty shell has one too.", "Energies are from the Fermi level, and states are counted down to −12 eV. A shell may have gaps between its marks, so its centre is a mean and needn't be a level. Weight in a distant band can pull a mark far out, and the centre too.", "Densities of states are of both spins, and are converged to about 5%, except beside narrow peaks and in dips. Those at the Fermi level are averaged over about 0.1 eV, so beside a steep edge they take in its tail.", "These states are calculated without spin–orbit coupling, which would split Au 5d."], "caution": "Some of these results are doubtful; see the notes after them.", "values": {"filled_shells": {"Cu 3d": {"electrons_per_atom": 9.8, "centre_eV": -2.48, "lower_mark_eV": -4.3, "upper_mark_eV": -1.9}, "Au 5d": {"electrons_per_atom": 9.8, "centre_eV": -4.84, "lower_mark_eV": -6.3, "upper_mark_eV": -3.1}}, "states_at_the_fermi_level_per_eV_per_atom": 0.26, "mean_states_per_eV_per_atom_in_ranges_from_the_fermi_level": {"−1.5 to 0 eV": 0.29, "−0.3 to 0 eV": 0.27, "0 to 0.3 eV": 0.26, "0 to 1.5 eV": 0.26}, "shares_at_the_fermi_level_percent": {"Au 5d": 13, "Cu 3d": 3, "the rest": 84}, "states_at_the_fermi_level_per_eV_per_atom_of_its_element": {"Cu 3d": 0.083, "Au 5d": 0.057}}, "structure": {"cell": {"a": 7.706, "b": 4.666, "c": 10.086, "beta": 111.73}, "sites": [["Mg", "2e", 0.0557, 0.25, 0.3852], ["Mg", "2e", 0.2773, 0.25, 0.9902], ["Mg", "2e", 0.8494, 0.25, 0.7771], ["Cu", "2e", 0.456, 0.25, 0.5741], ["Au", "2e", 0.1519, 0.25, 0.677], ["Au", "2e", 0.369, 0.25, 0.2956], ["Au", "2e", 0.5491, 0.25, 0.8559], ["Au", "2e", 0.6697, 0.25, 0.1662], ["Au", "2e", 0.7503, 0.25, 0.4836], ["Au", "2e", 0.9755, 0.25, 0.0787]], "relaxed_in": "r²SCAN", "starting_structure": "a calculated one from the Alexandria database"}, "ground_state": {"method": "r²SCAN", "program": "our DFT code", "energy_above_hull_meV_per_atom": 18, "magnetic_order": "none"}, "notes_on_the_results": {"notes": ["Within 1.5 eV of the Fermi level the density of states, per eV and atom and averaged over about 0.1 eV, is highest (0.32) at −1.20 eV. Within 1.5 eV of the Fermi level it is lowest (0.24) at the upper end of that range.", "The rest of the states lies in shells that aren't named, such as most elements' outer s, or in no orbital, as between the atoms. At the Fermi level it is so large that the named shells are a poor description. Most metals' empty p shells aren't projected on, so their neighbours' counts and shares take in part of that weight."]}, "run_times": {"this_property": ["Our DFT code, r²SCAN single point with density of states (20 atoms, 160 k-points, 882-point k-mesh for the density of states): 2.7 min on 16 vCPUs (Intel Xeon)."]}}